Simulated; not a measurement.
{"stack_from_the_bottom_up": "Nb(110) | Cu(111)", "subject": "The electrical resistance and the adhesion of a clean, sharp join of two conductors, as at the floor of a via in a chip's wiring.", "series": ["Sharp joins with Nb(110) (what changes is the other conductor, and with it the match of the lattices)", "Sharp joins with Cu(111) (what changes is the other conductor, and with it the match of the lattices)"], "method": {"structure": "Plane-wave PAW r²SCAN in our DFT code, at 0 K, with a smooth cutoff centred on 450 eV and no spin–orbit coupling. The slab has 120 atoms and 77 Å², with vacuum beyond it and a dipole correction. Its crystals share one plane lattice, at which each bulk was relaxed along the normal. Each lead's outer planes keep that bulk's spacing, and the upper ones move as one block. The rest was relaxed with 10 k-points in the plane and 0.2 eV of Gaussian smearing, without spin.", "search": "The learned potentials PET-MAD-XS and PET-MAD proposed forms, in 360 relaxations and short anneals. Those varied each crystal's translation and twin, and the number of each lead's atoms at its face (by whole formula units), which come from or go to its bulk. 2 of 2 independent searches ended within 0.01 J/m² of PET-MAD's lowest. r²SCAN relaxed 8 forms, and the lowest that kept both leads' crystals whole is given. The faces, their terminations and orientation, and the repeat were chosen, and not searched. The interfaces were kept sharp, so mixing and reaction weren't tried.", "resistance": "Landauer transmission at zero bias between two semi-infinite perfect crystals, from plane-wave PAW DFT in our DFT code, in r²SCAN, PBEsol and LAK (the meta-GGA of Lebeda, Aschebrock and Kümmel), all on one structure. The junction's potential comes from a slab of 230 atoms, with about 15 Å or more of each crystal, k-points that span 38 Å or more, a Gaussian smearing of 0.1 eV and no search for lower electronic states. Each crystal's potential comes from a bulk run of its own. The plane waves fade out smoothly around 450 eV in r²SCAN, 360 eV in PBEsol and 570 eV in LAK. The conductance per area, G, is averaged over the electrons' energies at 300 K, with the atoms at rest, and is summed over 74 inequivalent k-points in r²SCAN, on a fixed mesh of 12×12. With G₁ and G₂ the perfect crystals' ballistic conductances, the specific resistance is 1/G − (1/G₁ + 1/G₂)/2, a formula that takes the arriving electrons' directions to be randomised. 1 fΩ m² is 10⁻¹⁵ Ω m².", "adhesion": "The work of adhesion parts two materials. A bare lead is left with a perfect, pure face, for which any atoms come from or go to its bulk. Each half keeps the stack's plane lattice, and was shaken and relaxed by r²SCAN, with no search for reconstructions. The energies are single points with 24 k-points and 0.15 eV of smearing, extrapolated to none, each with a search for lower electronic states, which tries other magnetic orders in r²SCAN only. PBEsol and RPBE use r²SCAN's structures, scaled evenly to their own mean volume of the two leads."}, "checks_and_errors": {"resistance": "This method missed its lab check. On sharp joins of 27 pairs of elemental metals, the main method differed from the resistances measured in cold, mostly sputtered multilayers by a factor of 1.8 on average, with 16 too high, and several off by over threefold. A magnet counted by a quarter of the sum of its two spins' resistances. Without the 4 pairs that mix most in those samples the mean factor was 1.6. Where two pairs' measurements differ by over 75%, it ordered them rightly 83% of the time. Through a layer of h-BN it was many orders of magnitude under the one measurement, whose transferred sheet may not have been in clean contact. We found no usable measurement for a conducting liner, a residue or a compound's join. As a second code, SIESTA with TBtrans repeated 88 of our smaller junctions in PBEsol, on the same structures and by the same formula. Of those, 53 had a liner or residue, and 81 were drawn at random. It gave no result on 2 more. It hadn't finished 2 more. Our DFT code's whole resistance differed from SIESTA's by a median 1.9%, and by at most 17%.", "adhesion": "Works of adhesion missed our lab check, on 12 similar pairs, nearly all with Cu. Clean cells at 0 K differed from the measurements, most of which were made hot, by 99% of their size on average (10 too high).", "our_tests_of_these_stacks": "In 12 stacks, longer leads with refined k-points moved the resistance by under 4%, but by 9% through graphene. In eight, denser k-points moved the work by under 1%. Relaxing 4 Å more of each lead moved the work by up to 3%, and the resistance by up to 4% in six joins and by 5, 9 and 21% through three crystalline films. In 12 joins drawn at random, a search of twice the effort from another seed found a form over 0.01 J/m² lower once, by 0.02 J/m². Another orientation can change both values far more.", "limits": "A real join is often rough, mixed or contaminated. A small repeat has no widely spaced misfit dislocations, and fixes the crystals' orientation and strain."}, "layers_in_r²SCAN": {"lower Nb": {"crystal": "bcc", "surface_cells": 10, "principal_strains_in_the_plane_percent": [1.6, -1.3], "strain_along_the_normal_percent": 0.2}, "upper Cu": {"crystal": "fcc", "surface_cells": 14, "principal_strains_in_the_plane_percent": [1.3, -1.5], "strain_along_the_normal_percent": 0.1, "least_angle_between_its_closest_rows_and_those_of_the_crystal_below_deg": 9}, "atoms_added_to_the_lower_and_the_upper_lead's_perfect_face": [0, 0]}, "resistance": {"by_method": {"r²SCAN": {"specific_resistance_fOhm_m2": 0.722, "conductance_per_fOhm_m2": 0.6954, "perfect_crystal's_ballistic_conductance_per_fOhm_m2": {"lower Nb": 1.86, "upper Cu": 1.12}, "percent_of_channels_reflected": {"lower Nb": 62.7, "upper Cu": 37.8}, "percent_that_must_reflect_for_want_of_a_channel_at_the_same_wavevector_of_this_cell": {"lower Nb": 40.0, "upper Cu": 0.0}, "change_in_the_resistance_on_every_other_k_point_percent": 0.0}, "PBEsol": {"specific_resistance_fOhm_m2": 0.687, "conductance_per_fOhm_m2": 0.7138, "perfect_crystal's_ballistic_conductance_per_fOhm_m2": {"lower Nb": 1.88, "upper Cu": 1.12}, "percent_of_channels_reflected": {"lower Nb": 62.1, "upper Cu": 36.0}, "percent_that_must_reflect_for_want_of_a_channel_at_the_same_wavevector_of_this_cell": {"lower Nb": 41.0, "upper Cu": 0.0}, "change_in_the_resistance_on_every_other_k_point_percent": 0.3}, "LAK": {"specific_resistance_fOhm_m2": 0.766, "conductance_per_fOhm_m2": 0.6728, "perfect_crystal's_ballistic_conductance_per_fOhm_m2": {"lower Nb": 1.83, "upper Cu": 1.12}, "percent_of_channels_reflected": {"lower Nb": 63.3, "upper Cu": 39.8}, "percent_that_must_reflect_for_want_of_a_channel_at_the_same_wavevector_of_this_cell": {"lower Nb": 39.0, "upper Cu": 0.0}, "change_in_the_resistance_on_every_other_k_point_percent": -0.6}}, "range_across_methods_as_percent_of_their_mean": 10.9, "what_it_adds_to_a_via_of_10_by_10_nm_in_r²SCAN_ohm": 7.22, "specific_resistance_if_the_join_scattered_every_electron_at_random_from_r²SCAN's_leads_fOhm_m2": 0.716}, "adhesion": {"lower Nb | upper Cu": {"work_of_adhesion_J_m2": {"r²SCAN": 3.29, "PBEsol": 3.45, "RPBE": 2.6}, "work_functions_of_the_parted_faces_in_r²SCAN_eV": {"lower half": 4.59, "upper half": 4.85}}}, "other_low_forms": [{"r²SCAN_energy_over_the_given_form_J_m2": 0.005, "r²SCAN_specific_resistance_fOhm_m2": 0.726}], "bonds_and_charges_in_r²SCAN": {"lower Nb | upper Cu": {"spacing_of_the_two_first_layers_A": 2.34, "their_ranges_of_heights_A": [0.11, 0.39], "pairs_of_the_two_materials": {"Nb-Cu": {"shortest_A": 2.53, "within_3.32_A": {"per_nm2": 42.7, "mean_A": 2.85}}}, "atoms_at_the_interface": {"lower Nb": {"Nb": {"atoms": 10, "mean_bader_charge_e": 0.25}}, "upper Cu": {"Cu": {"atoms": 14, "mean_bader_charge_e": -0.2}}}}, "the leads' deeper relaxed planes": {"lower Nb": {"Nb": {"atoms": 20, "mean_bader_charge_e": 0.02}}, "upper Cu": {"Cu": {"atoms": 28, "mean_bader_charge_e": 0.0}}}, "net_bader_charge_e_per_nm2": {"lower Nb": 3.8, "upper Cu": -3.8}}, "structure": {"about": "The relaxed slab. Its first 20 atoms and its next 28 are perfect crystal, which the lower and the upper lead continue.", "cell_A": [[8.6704, 0.0, 0.0], [-2.3663, 8.9199, 0.0], [0.0, 0.0, 33.0]], "atoms_A": [["Nb", 6.463, 1.784, 8.84], ["Nb", -1.183, 4.46, 8.84], ["Nb", -0.159, 7.136, 8.84], ["Nb", 3.232, 0.892, 8.84], ["Nb", 4.256, 3.568, 8.84], ["Nb", 5.28, 6.244, 8.84], ["Nb", 0.0, 0.0, 8.84], ["Nb", 1.024, 2.676, 8.84], ["Nb", 2.048, 5.352, 8.84], ["Nb", 3.073, 8.028, 8.84], ["Nb", -0.592, 2.23, 6.5], ["Nb", 0.433, 4.906, 6.5], ["Nb", 1.457, 7.582, 6.5], ["Nb", 4.847, 1.338, 6.5], ["Nb", 5.872, 4.014, 6.5], ["Nb", -1.775, 6.69, 6.5], ["Nb", 1.616, 0.446, 6.5], ["Nb", 2.64, 3.122, 6.5], ["Nb", 3.664, 5.798, 6.5], ["Nb", 4.688, 8.474, 6.5], ["Cu", 2.764, 2.677, 24.371], ["Cu", 4.96, 1.403, 24.371], ["Cu", 7.156, 0.129, 24.371], ["Cu", -1.685, 7.774, 24.371], ["Cu", 0.511, 6.5, 24.371], ["Cu", 2.707, 5.226, 24.371], ["Cu", 4.903, 3.951, 24.371], ["Cu", 7.099, 2.677, 24.371], ["Cu", 0.625, 1.403, 24.371], ["Cu", 2.821, 0.129, 24.371], ["Cu", 2.65, 7.774, 24.371], ["Cu", 4.846, 6.5, 24.371], ["Cu", 7.042, 5.226, 24.371], ["Cu", 0.568, 3.951, 24.371], ["Cu", 1.296, 2.703, 26.437], ["Cu", 3.492, 1.429, 26.437], ["Cu", 5.688, 0.155, 26.437], ["Cu", 5.518, 7.8, 26.437], ["Cu", -0.957, 6.526, 26.437], ["Cu", 1.239, 5.252, 26.437], ["Cu", 3.435, 3.978, 26.437], ["Cu", 5.631, 2.703, 26.437], ["Cu", 7.827, 1.429, 26.437], ["Cu", 1.353, 0.155, 26.437], ["Cu", 1.183, 7.8, 26.437], ["Cu", 3.379, 6.526, 26.437], ["Cu", 5.575, 5.252, 26.437], ["Cu", -0.9, 3.978, 26.437], ["Nb", 1.611, 0.448, 15.815], ["Nb", 2.617, 3.189, 15.842], ["Nb", 3.689, 5.801, 15.763], ["Nb", 4.661, 8.408, 15.815], ["Nb", -0.551, 2.218, 15.826], ["Nb", 0.43, 4.937, 15.799], ["Nb", 1.437, 7.589, 15.772], ["Nb", 4.803, 1.34, 15.875], ["Nb", 5.937, 4.01, 15.781], ["Nb", 6.895, 6.658, 15.786], ["Nb", 3.225, 0.92, 13.518], ["Nb", 4.266, 3.56, 13.5], ["Nb", 5.279, 6.229, 13.473], ["Nb", -2.365, 8.909, 13.507], ["Nb", 1.021, 2.685, 13.51], ["Nb", 2.057, 5.364, 13.478], ["Nb", 3.063, 8.04, 13.49], ["Nb", 6.467, 1.761, 13.523], ["Nb", -1.179, 4.443, 13.486], ["Nb", -0.159, 7.146, 13.482], ["Nb", 4.848, 1.342, 11.184], ["Nb", 5.875, 3.998, 11.173], ["Nb", -1.775, 6.689, 11.17], ["Nb", 1.614, 0.456, 11.18], ["Nb", 2.64, 3.121, 11.179], ["Nb", 3.665, 5.796, 11.166], ["Nb", 4.689, 8.478, 11.178], ["Nb", -0.59, 2.222, 11.18], ["Nb", 0.433, 4.902, 11.172], ["Nb", 1.455, 7.595, 11.173], ["Cu", 7.004, 2.636, 18.172], ["Cu", 0.654, 1.341, 18.188], ["Cu", 2.965, 0.044, 18.108], ["Cu", 2.837, 7.703, 18.024], ["Cu", 5.009, 6.419, 18.01], ["Cu", 7.13, 5.09, 18.058], ["Cu", 0.594, 3.747, 18.159], ["Cu", 2.808, 2.462, 18.305], ["Cu", 5.039, 1.288, 18.398], ["Cu", 7.246, 0.143, 18.28], ["Cu", -1.61, 7.802, 18.153], ["Cu", 0.508, 6.468, 18.093], ["Cu", 2.604, 5.135, 18.067], ["Cu", 4.763, 3.868, 18.093], ["Cu", 5.657, 2.665, 20.303], ["Cu", 7.87, 1.388, 20.293], ["Cu", 1.421, 0.083, 20.246], ["Cu", 1.263, 7.704, 20.19], ["Cu", 3.448, 6.421, 20.141], ["Cu", 5.627, 5.165, 20.159], ["Cu", -0.858, 3.907, 20.231], ["Cu", 1.336, 2.622, 20.3], ["Cu", 3.547, 1.316, 20.348], ["Cu", 5.766, 0.024, 20.319], ["Cu", 5.584, 7.698, 20.232], ["Cu", -0.909, 6.443, 20.196], ["Cu", 1.269, 5.172, 20.203], ["Cu", 3.454, 3.91, 20.242], ["Cu", 4.21, 2.659, 22.337], ["Cu", 6.408, 1.375, 22.332], ["Cu", 8.609, 0.092, 22.308], ["Cu", -0.221, 7.737, 22.289], ["Cu", 1.981, 6.465, 22.276], ["Cu", 4.172, 5.2, 22.28], ["Cu", 6.36, 3.939, 22.312], ["Cu", -0.125, 2.661, 22.332], ["Cu", 2.069, 1.37, 22.34], ["Cu", 4.278, 0.076, 22.337], ["Cu", 4.118, 7.718, 22.316], ["Cu", 6.312, 6.463, 22.292], ["Cu", -0.167, 5.204, 22.299], ["Cu", 2.02, 3.935, 22.318]]}, "run_times": ["r²SCAN relaxation of a bulk crystal, in our DFT code, 2 runs (1 atoms): 5 to 6 s each on 8 vCPUs (AMD EPYC).", "r²SCAN relaxation of the bulk crystals on their common plane lattice, in our DFT code (1 atoms): 135 s on 16 vCPUs (Intel Xeon).", "search for the stack's forms with the learned potentials PET-MAD-XS and PET-MAD, 2 runs (120 atoms): 745 to 791 s each on 16 vCPUs (AMD EPYC).", "r²SCAN relaxation of the stack, in our DFT code, 8 runs (117 to 120 atoms): 378 to 1,085 s each on 16 vCPUs (AMD EPYC, Intel Xeon).", "r²SCAN single point of a strained bulk crystal, in our DFT code (1 atoms): 121 s on 16 vCPUs (Intel Xeon).", "r²SCAN single point, in our DFT code, 2 runs (120 atoms): 1,133 to 2,021 s each on 32 vCPUs (AMD EPYC, Intel Xeon).", "r²SCAN relaxation of one of the parted halves, in our DFT code, 2 runs (50 to 70 atoms): 60 to 81 s each on 16 vCPUs (AMD EPYC, Intel Xeon 6975P-C).", "r²SCAN single point, in our DFT code, 2 runs (50 to 70 atoms): 561 to 648 s each on 16 vCPUs (AMD EPYC).", "PBEsol relaxation of a bulk crystal, in our DFT code, 2 runs (1 atoms): 5 s each on 8 vCPUs (AMD EPYC).", "PBEsol single point, in our DFT code, 2 runs (50 to 70 atoms): 294 to 439 s each on 16 vCPUs (AMD EPYC, Intel Xeon).", "RPBE relaxation of a bulk crystal, in our DFT code, 2 runs (1 atoms): 5 s each on 8 vCPUs (AMD EPYC).", "RPBE single point, in our DFT code, 2 runs (50 to 70 atoms): 298 to 652 s each on 16 vCPUs (AMD EPYC, Intel Xeon).", "PBEsol single point, in our DFT code (120 atoms): 708 s on 32 vCPUs (Intel Xeon).", "RPBE single point, in our DFT code (120 atoms): 1,536 s on 32 vCPUs (Intel Xeon).", "r²SCAN transmission in our DFT code, 2 runs (230 atoms): 1,718 to 1,727 s each on 32 vCPUs (AMD EPYC).", "PBEsol transmission in our DFT code (230 atoms): 1,926 s on 32 vCPUs (AMD EPYC).", "LAK transmission in our DFT code (230 atoms): 7,341 s on 32 vCPUs (Intel Xeon)."]}